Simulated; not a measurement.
{"formula": "Y2Mg3Cu9", "space_group": "C222", "property": "optical response and colour of a metal", "method": {"name": "r²SCAN", "program": "dft", "known_error": "In our tests on 21 metals, its reflectance near 633 nm missed the measured one by 4 percentage points in the median, but by 19 to 28 in copper, TiN and AuAl₂, and in an earlier test by 38 in VN."}, "notes": ["The spectrum is that of independent particles, without local fields or spin–orbit coupling. The free electrons' damping isn't calculated, but taken as 0.1 eV. The transitions between bands are smeared by 0.1 eV, and their lifetimes, which would smooth peaks and dips, are left out.", "A reflectance is a flat surface's at normal incidence, and the colour is that of its mirror reflection in daylight. They and ε are means over polarisations. The film is free-standing and has that mean ε, and the sunlight is AM1.5G. The sphere is far smaller than the wavelength, and a value for a range is a mean over photon energy. The dip is the lowest clear local minimum from 390 to 750 nm, and its place is only rough.", "r²SCAN puts the filled d bands of Cu too high, so any transitions from them begin too low, in a true metal by some tenths of an eV.", "The lowest plasmon is taken as the first energy at which ε₁ rises through zero with an ε₂ under 2, or under 5 if that zero is sharp. The strongest peak of energy loss can lie far higher. Over 8 eV ε₁ often grazes zero, so the plasmon can be many eV wide, and another zero could have counted. Its energy hasn't been tested against measurement."], "structure": {"cell": {"a": 5.133, "b": 9.226, "c": 9.21}, "sites": [["Y", "4k", 0.25, 0.25, 0.7476], ["Mg", "2a", 0, 0, 0], ["Mg", "2b", 0, 0.5, 0], ["Mg", "2c", 0.5, 0, 0.5], ["Cu", "2d", 0, 0, 0.5], ["Cu", "4k", 0.25, 0.25, 0.066], ["Cu", "4k", 0.25, 0.25, 0.4403], ["Cu", "8l", 0.2646, 0.4374, 0.2559]], "relaxed_in": "r²SCAN", "starting_structure": "a guess, made by putting other elements into a known structure and scaling its cell"}, "values": {"unscreened_plasma_energy_of_free_electrons_eV": 4.65, "least_unscreened_plasma_energy_over_polarisations_eV": 4.39, "polarisation_of_plasmon_and_onset": "none, as they are those of the mean ε", "lowest_plasmon_eV": 12.53, "interband_onset_eV": null, "reflectance_percent": {"450 nm": 51, "550 nm": 60, "633 nm": 72, "650 nm": 74}, "permittivity_at_633_nm": {"ε1": -13, "ε2": 11}, "dip_in_reflectance": {"wavelength_nm": 470, "reflectance_percent": 51}, "interband_ε2": {"0.5 eV": 85, "0.75 eV": 51, "1 eV": 47, "1.25 eV": 34, "1.5 eV": 24, "2 eV": 11, "3 eV": 11, "5 eV": 5.1}, "plasmonic_quality_−ε1/ε2_at_633_nm": 1.1, "colour_CIELAB": {"L*": 83, "a*": 6, "b*": 9, "C*": 11}, "sunlight_absorbed_by_an_opaque_piece_percent": 30, "daylight_through_a_10_nm_film_percent": 36, "width_of_hyperbolic_range_eV": 0.0, "absorption_of_a_small_sphere_in_water_um2_per_um3": {"400 to 700 nm": 21, "700 to 1350 nm": 3.3}, "mean_interband_ε2_from_800_to_2500_nm": 44}, "ground_state": {"method": "r²SCAN", "program": "dft", "energy_above_hull_meV_per_atom": 67, "magnetic_order": "none"}, "notes_on_the_results": {"notes": ["The free electrons' plasma energy is 4.65 eV (4.4 along a, 4.8 along b and 4.7 along c). With the transitions between bands, the lowest plasmon lies at 12.53 eV, where the mean ε₁ rises through zero and ε₂, with the free electrons' part, is 0.86.", "The mean ε₂ of the transitions between bands is already over 1 at 0.3 eV, the lowest energy that is looked at, so no onset is given. A clear window, in which it stays under 1 just above the plasmon, is looked for only where the plasmon lies under 5 eV.", "The absorption of a small sphere of it in water has no strong, clear peak between 0.5 and 5 eV, but rises to 106 μm² per μm³ by 5 eV. The sphere's plasmon needs ε₁ near −3.5 and a small ε₂."]}, "run_times": {"this_property": ["r²SCAN single point with independent-particle optics (14 atoms, 320 k-points, 160-point k-mesh for the optics, 191 bands, k·p interpolation between the k-points): 7.5 min on 4 vCPUs (Intel Xeon)."]}}